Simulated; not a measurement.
{"series": "Core levels after adsorption of HfCp(NMe2)3 on bare oxides", "what_changes": "the oxide", "about": "These values are gathered from the members' own records, and the series may have further members that aren't given here. A pair of members is compared in the methods that have both. The methods disagree on it if two put it in opposite orders, each by more than any stated margin, and it's otherwise too close to tell if one is within that margin. Signs are counted likewise. A percentage is null where the mean size is within the margin. Agreement between methods doesn't show that they're right.", "quantities": [{"quantity": "Hf 4f7/2 binding energy from the clean face's vacuum level, in eV", "methods_and_checks": ["Plane-wave PAW DFT in VASP 6.6.1, as the difference of total energies with and without a core hole, corrected on a surface for the hole's periodic images. Each functional takes the same structure, which r²SCAN+rVV10 in our DFT code relaxed, mostly from a learned potential's proposal. Each element's binding energies are tied to one measured line, so the functionals' agreement on their size shows little, and it's their changes between members that test them. The runs have a frozen core, and on our test molecules r²SCAN's 2p shifts of Al, Si, P and S were on average 6 to 7% larger than all-electron PySCF's, by up to 0.6 eV, and some metals' were off by as large a share or more. A small shift whose initial- and final-state parts nearly cancel can be off by a larger one. A member with unlike atoms of an element gives the sort that its note names. Unless the quantity names an element, that atom can be of another element from one member to the next, as the one that binds comes first. Outside metals each face has its own zero, its vacuum level, so a change of binding energy between faces includes that of their potentials, and spectra wouldn't show it as it stands. Members can differ in their site and coverage, and their own records have the known errors."], "members": [{"member": "bare MgO(100)", "note": "4f7/2 of Hf in HfCp(NMe2)3, bonded to 3 N and 5 C, and to O of the surface; its sort is unchecked against measurements", "r²SCAN": 20.71, "HSE06": 20.68, "PBEsol": 20.4}, {"member": "bare Cu₂O(111)", "note": "4f7/2 of Hf in HfCp(NMe2)3, bonded to 3 N and 5 C, and to O of the surface; its own record has a doubt; its sort is unchecked against measurements. Its energy was slow to settle, probably as electrons drifted into a level that the hole pulls down, so every functional's value may include some or all of that transfer.", "HSE06": 21.33, "PBEsol": 20.98}, {"member": "bare β-Ga₂O₃(010)", "note": "4f7/2 of Hf in HfCp(NMe2)3, bonded to 3 N and C, and to 2 O of the surface; its own record has a doubt; its sort is unchecked against measurements", "r²SCAN": 22.49, "HSE06": 22.53, "PBEsol": 22.16}, {"member": "bare monoclinic ZrO₂(-111)", "note": "4f7/2 of Hf in HfCp(NMe2)3, bonded to 3 N and 5 C, and to 2 O of the surface; its sort is unchecked against measurements", "r²SCAN": 21.11, "HSE06": 21.06, "PBEsol": 20.8}, {"member": "bare bixbyite In₂O₃(111)", "note": "4f7/2 of Hf in HfCp(NMe2)3, bonded to 3 N and 5 C, and to O of the surface; its sort is unchecked against measurements", "r²SCAN": 21.55, "HSE06": 21.5, "PBEsol": 21.27}, {"member": "bare hexagonal La₂O₃(0001)", "note": "4f7/2 of Hf in HfCp(NMe2)3, bonded to 3 N and 5 C, and to O of the surface; its own record has a doubt; its sort is unchecked against measurements. Its energy was slow to settle, as La₂O₃'s is without a hole too.", "r²SCAN": 20.49, "HSE06": 20.51, "PBEsol": 20.19}, {"member": "bare monoclinic HfO₂(-111)", "note": "4f7/2 of Hf in HfCp(NMe2)3, bonded to 3 N and 5 C, and to 2 O of the surface; its sort is unchecked against measurements", "r²SCAN": 21.17, "HSE06": 21.12, "PBEsol": 20.85}]}, {"quantity": "shift from free HfCp(NMe2)3's Hf bonded to 3 N and 5 C, in eV", "methods_and_checks": ["Plane-wave PAW DFT in VASP 6.6.1, as the difference of total energies with and without a core hole, corrected on a surface for the hole's periodic images. Each functional takes the same structure, which r²SCAN+rVV10 in our DFT code relaxed, mostly from a learned potential's proposal. Each element's binding energies are tied to one measured line, so the functionals' agreement on their size shows little, and it's their changes between members that test them. The runs have a frozen core, and on our test molecules r²SCAN's 2p shifts of Al, Si, P and S were on average 6 to 7% larger than all-electron PySCF's, by up to 0.6 eV, and some metals' were off by as large a share or more. A small shift whose initial- and final-state parts nearly cancel can be off by a larger one. A member with unlike atoms of an element gives the sort that its note names. Unless the quantity names an element, that atom can be of another element from one member to the next, as the one that binds comes first. Outside metals each face has its own zero, its vacuum level, so a change of binding energy between faces includes that of their potentials, and spectra wouldn't show it as it stands. Members can differ in their site and coverage, and their own records have the known errors."], "members": [{"member": "bare MgO(100)", "note": "4f7/2 of Hf in HfCp(NMe2)3, bonded to 3 N and 5 C, and to O of the surface; counted from free HfCp(NMe2)3's Hf bonded to 3 N and 5 C; its sort is unchecked against measurements", "HSE06": 0.29, "PBEsol": 0.23}, {"member": "bare Cu₂O(111)", "note": "4f7/2 of Hf in HfCp(NMe2)3, bonded to 3 N and 5 C, and to O of the surface; counted from free HfCp(NMe2)3's Hf bonded to 3 N and 5 C; its own record has a doubt; its sort is unchecked against measurements. Its energy was slow to settle, probably as electrons drifted into a level that the hole pulls down, so every functional's value may include some or all of that transfer.", "HSE06": 0.94, "PBEsol": 0.81}, {"member": "bare β-Ga₂O₃(010)", "note": "4f7/2 of Hf in HfCp(NMe2)3, bonded to 3 N and C, and to 2 O of the surface; counted from free HfCp(NMe2)3's Hf bonded to 3 N and 5 C; its own record has a doubt; its sort is unchecked against measurements", "r²SCAN": 2.05, "HSE06": 2.14, "PBEsol": 1.99}, {"member": "bare monoclinic ZrO₂(-111)", "note": "4f7/2 of Hf in HfCp(NMe2)3, bonded to 3 N and 5 C, and to 2 O of the surface; counted from free HfCp(NMe2)3's Hf bonded to 3 N and 5 C; its sort is unchecked against measurements", "r²SCAN": 0.66, "HSE06": 0.67, "PBEsol": 0.63}, {"member": "bare bixbyite In₂O₃(111)", "note": "4f7/2 of Hf in HfCp(NMe2)3, bonded to 3 N and 5 C, and to O of the surface; counted from free HfCp(NMe2)3's Hf bonded to 3 N and 5 C; its sort is unchecked against measurements", "r²SCAN": 1.11, "HSE06": 1.11, "PBEsol": 1.1}, {"member": "bare hexagonal La₂O₃(0001)", "note": "4f7/2 of Hf in HfCp(NMe2)3, bonded to 3 N and 5 C, and to O of the surface; counted from free HfCp(NMe2)3's Hf bonded to 3 N and 5 C; its own record has a doubt; its sort is unchecked against measurements. Its energy was slow to settle, as La₂O₃'s is without a hole too.", "r²SCAN": 0.05, "HSE06": 0.13, "PBEsol": 0.02}, {"member": "bare monoclinic HfO₂(-111)", "note": "4f7/2 of Hf in HfCp(NMe2)3, bonded to 3 N and 5 C, and to 2 O of the surface; counted from free HfCp(NMe2)3's Hf bonded to 3 N and 5 C; its sort is unchecked against measurements", "r²SCAN": 0.73, "HSE06": 0.73, "PBEsol": 0.68}]}, {"quantity": "N 1s binding energy from the clean face's vacuum level, in eV", "methods_and_checks": ["Plane-wave PAW DFT in VASP 6.6.1, as the difference of total energies with and without a core hole, corrected on a surface for the hole's periodic images. Each functional takes the same structure, which r²SCAN+rVV10 in our DFT code relaxed, mostly from a learned potential's proposal. Each element's binding energies are tied to one measured line, so the functionals' agreement on their size shows little, and it's their changes between members that test them. The runs have a frozen core, and on our test molecules r²SCAN's 2p shifts of Al, Si, P and S were on average 6 to 7% larger than all-electron PySCF's, by up to 0.6 eV, and some metals' were off by as large a share or more. A small shift whose initial- and final-state parts nearly cancel can be off by a larger one. A member with unlike atoms of an element gives the sort that its note names. Unless the quantity names an element, that atom can be of another element from one member to the next, as the one that binds comes first. Outside metals each face has its own zero, its vacuum level, so a change of binding energy between faces includes that of their potentials, and spectra wouldn't show it as it stands. Members can differ in their site and coverage, and their own records have the known errors."], "members": [{"member": "bare MgO(100)", "note": "1s of N in HfCp(NMe2)3, bonded to 2 C and Hf, and to Mg of the surface; the mean of 2 at 402.28 and 1 at 402.67 in r²SCAN; its sort is unchecked against measurements", "r²SCAN": 402.41, "HSE06": 402.41, "PBEsol": 402.56}, {"member": "bare Cu₂O(111)", "note": "1s of N in HfCp(NMe2)3, bonded to 2 C and Hf, and to Cu of the surface; its own record has a doubt; its sort is unchecked against measurements", "r²SCAN": 403.22, "HSE06": 403.26, "PBEsol": 403.41}, {"member": "bare β-Ga₂O₃(010)", "note": "1s of N in HfCp(NMe2)3, bonded to 2 C and Hf, and to Ga of the surface; the mean of 2 at 404.40 and 1 at 404.78 in r²SCAN; its own record has a doubt; its sort is unchecked against measurements", "r²SCAN": 404.53, "HSE06": 404.61, "PBEsol": 404.69}, {"member": "bare monoclinic ZrO₂(-111)", "note": "1s of N in HfCp(NMe2)3, bonded to 2 C and Hf, and to Zr of the surface; its sort is unchecked against measurements", "r²SCAN": 402.79, "HSE06": 402.87, "PBEsol": 402.98}, {"member": "bare bixbyite In₂O₃(111)", "note": "1s of N in HfCp(NMe2)3, bonded to 2 C and Hf, and to In of the surface; its sort is unchecked against measurements", "r²SCAN": 403.73, "HSE06": 403.78, "PBEsol": 403.9}, {"member": "bare hexagonal La₂O₃(0001)", "note": "1s of N in HfCp(NMe2)3, bonded to 2 C and Hf, and to La of the surface; its own record has a doubt; its sort is unchecked against measurements. Its energy was slow to settle, as La₂O₃'s is without a hole too.", "r²SCAN": 402.45, "HSE06": 402.53, "PBEsol": 402.58}, {"member": "bare monoclinic HfO₂(-111)", "note": "1s of N in HfCp(NMe2)3, bonded to 2 C and Hf, and to Hf of the surface; the mean of 1 at 402.93 and 1 at 403.27 in r²SCAN; its sort is unchecked against measurements", "r²SCAN": 403.1, "HSE06": 403.17, "PBEsol": 403.26}], "agreement": {"margin": 0.1, "all methods": {"on_each_member's_sign": {"agree": 7, "disagree": 0}, "on_each_pair's_order": {"agree": 19, "disagree": 0, "too_close_to_tell": 2}}, "HSE06 against r²SCAN": {"on_each_member's_sign": {"agree": 7, "disagree": 0}, "on_each_pair's_order": {"agree": 19, "disagree": 0, "too_close_to_tell": 2}, "mean_difference": 0.0571, "mean_absolute_difference_as_percent_of_the_mean_size": 0.0, "mean_absolute_difference_in_changes_between_members_as_percent_of_their_mean_size": 3.7}, "PBEsol against r²SCAN": {"on_each_member's_sign": {"agree": 7, "disagree": 0}, "on_each_pair's_order": {"agree": 20, "disagree": 0, "too_close_to_tell": 1}, "mean_difference": 0.164, "mean_absolute_difference_as_percent_of_the_mean_size": 0.0, "mean_absolute_difference_in_changes_between_members_as_percent_of_their_mean_size": 2.9}}}, {"quantity": "shift from free HfCp(NMe2)3's N bonded to 2 C and Hf, in eV", "methods_and_checks": ["Plane-wave PAW DFT in VASP 6.6.1, as the difference of total energies with and without a core hole, corrected on a surface for the hole's periodic images. Each functional takes the same structure, which r²SCAN+rVV10 in our DFT code relaxed, mostly from a learned potential's proposal. Each element's binding energies are tied to one measured line, so the functionals' agreement on their size shows little, and it's their changes between members that test them. The runs have a frozen core, and on our test molecules r²SCAN's 2p shifts of Al, Si, P and S were on average 6 to 7% larger than all-electron PySCF's, by up to 0.6 eV, and some metals' were off by as large a share or more. A small shift whose initial- and final-state parts nearly cancel can be off by a larger one. A member with unlike atoms of an element gives the sort that its note names. Unless the quantity names an element, that atom can be of another element from one member to the next, as the one that binds comes first. Outside metals each face has its own zero, its vacuum level, so a change of binding energy between faces includes that of their potentials, and spectra wouldn't show it as it stands. Members can differ in their site and coverage, and their own records have the known errors."], "members": [{"member": "bare MgO(100)", "note": "1s of N in HfCp(NMe2)3, bonded to 2 C and Hf, and to Mg of the surface; the mean of 2 at -0.60 and 1 at -0.21 in r²SCAN; counted from free HfCp(NMe2)3's N bonded to 2 C and Hf (the mean of 3 such atoms, at 402.88 eV in r²SCAN, which lie from 402.71 to 402.98); its sort is unchecked against measurements", "r²SCAN": -0.47, "HSE06": -0.47, "PBEsol": -0.51}, {"member": "bare Cu₂O(111)", "note": "1s of N in HfCp(NMe2)3, bonded to 2 C and Hf, and to Cu of the surface; counted from free HfCp(NMe2)3's N bonded to 2 C and Hf (the mean of 3 such atoms, at 402.88 eV in r²SCAN, which lie from 402.71 to 402.98); its own record has a doubt; its sort is unchecked against measurements", "r²SCAN": 0.34, "HSE06": 0.39, "PBEsol": 0.34}, {"member": "bare β-Ga₂O₃(010)", "note": "1s of N in HfCp(NMe2)3, bonded to 2 C and Hf, and to Ga of the surface; the mean of 2 at 1.53 and 1 at 1.91 in r²SCAN; counted from free HfCp(NMe2)3's N bonded to 2 C and Hf (the mean of 3 such atoms, at 402.88 eV in r²SCAN, which lie from 402.71 to 402.98); its own record has a doubt; its sort is unchecked against measurements", "r²SCAN": 1.65, "HSE06": 1.74, "PBEsol": 1.61}, {"member": "bare monoclinic ZrO₂(-111)", "note": "1s of N in HfCp(NMe2)3, bonded to 2 C and Hf, and to Zr of the surface; counted from free HfCp(NMe2)3's N bonded to 2 C and Hf (the mean of 3 such atoms, at 402.88 eV in r²SCAN, which lie from 402.71 to 402.98); its sort is unchecked against measurements", "r²SCAN": -0.09, "HSE06": -0.01, "PBEsol": -0.1}, {"member": "bare bixbyite In₂O₃(111)", "note": "1s of N in HfCp(NMe2)3, bonded to 2 C and Hf, and to In of the surface; counted from free HfCp(NMe2)3's N bonded to 2 C and Hf (the mean of 3 such atoms, at 402.88 eV in r²SCAN, which lie from 402.71 to 402.98); its sort is unchecked against measurements", "r²SCAN": 0.85, "HSE06": 0.9, "PBEsol": 0.82}, {"member": "bare hexagonal La₂O₃(0001)", "note": "1s of N in HfCp(NMe2)3, bonded to 2 C and Hf, and to La of the surface; counted from free HfCp(NMe2)3's N bonded to 2 C and Hf (the mean of 3 such atoms, at 402.88 eV in r²SCAN, which lie from 402.71 to 402.98); its own record has a doubt; its sort is unchecked against measurements. Its energy was slow to settle, as La₂O₃'s is without a hole too.", "r²SCAN": -0.42, "HSE06": -0.34, "PBEsol": -0.5}, {"member": "bare monoclinic HfO₂(-111)", "note": "1s of N in HfCp(NMe2)3, bonded to 2 C and Hf, and to Hf of the surface; the mean of 1 at 0.05 and 1 at 0.39 in r²SCAN; counted from free HfCp(NMe2)3's N bonded to 2 C and Hf (the mean of 3 such atoms, at 402.88 eV in r²SCAN, which lie from 402.71 to 402.98); its sort is unchecked against measurements", "r²SCAN": 0.22, "HSE06": 0.3, "PBEsol": 0.18}], "agreement": {"margin": 0.1, "all methods": {"on_each_member's_sign": {"agree": 6, "disagree": 0, "too_close_to_tell": 1}, "on_each_pair's_order": {"agree": 19, "disagree": 0, "too_close_to_tell": 2}}, "HSE06 against r²SCAN": {"on_each_member's_sign": {"agree": 6, "disagree": 0, "too_close_to_tell": 1}, "on_each_pair's_order": {"agree": 19, "disagree": 0, "too_close_to_tell": 2}, "mean_difference": 0.0614, "mean_absolute_difference_as_percent_of_the_mean_size": 10.6, "mean_absolute_difference_in_changes_between_members_as_percent_of_their_mean_size": 3.9}, "PBEsol against r²SCAN": {"on_each_member's_sign": {"agree": 6, "disagree": 0, "too_close_to_tell": 1}, "on_each_pair's_order": {"agree": 20, "disagree": 0, "too_close_to_tell": 1}, "mean_difference": -0.0343, "mean_absolute_difference_as_percent_of_the_mean_size": 5.9, "mean_absolute_difference_in_changes_between_members_as_percent_of_their_mean_size": 3.3}}}, {"quantity": "C 1s binding energy from the clean face's vacuum level, in eV", "methods_and_checks": ["Plane-wave PAW DFT in VASP 6.6.1, as the difference of total energies with and without a core hole, corrected on a surface for the hole's periodic images. Each functional takes the same structure, which r²SCAN+rVV10 in our DFT code relaxed, mostly from a learned potential's proposal. Each element's binding energies are tied to one measured line, so the functionals' agreement on their size shows little, and it's their changes between members that test them. The runs have a frozen core, and on our test molecules r²SCAN's 2p shifts of Al, Si, P and S were on average 6 to 7% larger than all-electron PySCF's, by up to 0.6 eV, and some metals' were off by as large a share or more. A small shift whose initial- and final-state parts nearly cancel can be off by a larger one. A member with unlike atoms of an element gives the sort that its note names. Unless the quantity names an element, that atom can be of another element from one member to the next, as the one that binds comes first. Outside metals each face has its own zero, its vacuum level, so a change of binding energy between faces includes that of their potentials, and spectra wouldn't show it as it stands. Members can differ in their site and coverage, and their own records have the known errors."], "members": [{"member": "bare MgO(100)", "note": "1s of C in HfCp(NMe2)3, bonded to 3 H and N; its sort is unchecked against measurements", "r²SCAN": 290.0, "HSE06": 290.01, "PBEsol": 289.93}, {"member": "bare Cu₂O(111)", "note": "1s of C in HfCp(NMe2)3, bonded to 3 H and N; its own record has a doubt; its sort is unchecked against measurements", "r²SCAN": 290.23, "HSE06": 290.27, "PBEsol": 290.18}, {"member": "bare β-Ga₂O₃(010)", "note": "1s of C in HfCp(NMe2)3, bonded to 3 H and N; the mean of 1 at 290.50 and 5 at 291.36 in r²SCAN; its own record has a doubt; its sort is unchecked against measurements", "r²SCAN": 291.22, "HSE06": 291.26, "PBEsol": 291.17}, {"member": "bare monoclinic ZrO₂(-111)", "note": "1s of C in HfCp(NMe2)3, bonded to 3 H and N, and to Zr of the surface; its sort is unchecked against measurements", "r²SCAN": 290.72, "HSE06": 290.79, "PBEsol": 290.66}, {"member": "bare bixbyite In₂O₃(111)", "note": "1s of C in HfCp(NMe2)3, bonded to 3 H and N; the mean of 1 at 290.45 and 5 at 291.07 in r²SCAN; its sort is unchecked against measurements", "r²SCAN": 290.96, "HSE06": 290.99, "PBEsol": 290.9}, {"member": "bare hexagonal La₂O₃(0001)", "note": "1s of C in HfCp(NMe2)3, bonded to 3 H and N; its own record has a doubt; its sort is unchecked against measurements. Its energy was slow to settle, as La₂O₃'s is without a hole too.", "r²SCAN": 290.15, "HSE06": 290.21, "PBEsol": 290.05}, {"member": "bare monoclinic HfO₂(-111)", "note": "1s of C in HfCp(NMe2)3, bonded to 3 H and N, and to Hf of the surface; its sort is unchecked against measurements", "r²SCAN": 290.95, "HSE06": 291.01, "PBEsol": 290.87}], "agreement": {"margin": 0.1, "all methods": {"on_each_member's_sign": {"agree": 7, "disagree": 0}, "on_each_pair's_order": {"agree": 19, "disagree": 0, "too_close_to_tell": 2}}, "HSE06 against r²SCAN": {"on_each_member's_sign": {"agree": 7, "disagree": 0}, "on_each_pair's_order": {"agree": 19, "disagree": 0, "too_close_to_tell": 2}, "mean_difference": 0.0443, "mean_absolute_difference_as_percent_of_the_mean_size": 0.0, "mean_absolute_difference_in_changes_between_members_as_percent_of_their_mean_size": 4.3}, "PBEsol against r²SCAN": {"on_each_member's_sign": {"agree": 7, "disagree": 0}, "on_each_pair's_order": {"agree": 19, "disagree": 0, "too_close_to_tell": 2}, "mean_difference": -0.0671, "mean_absolute_difference_as_percent_of_the_mean_size": 0.0, "mean_absolute_difference_in_changes_between_members_as_percent_of_their_mean_size": 3.7}}}, {"quantity": "shift from free HfCp(NMe2)3's C bonded to 3 H and N, in eV", "methods_and_checks": ["Plane-wave PAW DFT in VASP 6.6.1, as the difference of total energies with and without a core hole, corrected on a surface for the hole's periodic images. Each functional takes the same structure, which r²SCAN+rVV10 in our DFT code relaxed, mostly from a learned potential's proposal. Each element's binding energies are tied to one measured line, so the functionals' agreement on their size shows little, and it's their changes between members that test them. The runs have a frozen core, and on our test molecules r²SCAN's 2p shifts of Al, Si, P and S were on average 6 to 7% larger than all-electron PySCF's, by up to 0.6 eV, and some metals' were off by as large a share or more. A small shift whose initial- and final-state parts nearly cancel can be off by a larger one. A member with unlike atoms of an element gives the sort that its note names. Unless the quantity names an element, that atom can be of another element from one member to the next, as the one that binds comes first. Outside metals each face has its own zero, its vacuum level, so a change of binding energy between faces includes that of their potentials, and spectra wouldn't show it as it stands. Members can differ in their site and coverage, and their own records have the known errors."], "members": [{"member": "bare MgO(100)", "note": "1s of C in HfCp(NMe2)3, bonded to 3 H and N; counted from free HfCp(NMe2)3's C bonded to 3 H and N; its sort is unchecked against measurements", "r²SCAN": -0.75, "HSE06": -0.76, "PBEsol": -0.8}, {"member": "bare Cu₂O(111)", "note": "1s of C in HfCp(NMe2)3, bonded to 3 H and N; counted from free HfCp(NMe2)3's C bonded to 3 H and N; its own record has a doubt; its sort is unchecked against measurements", "r²SCAN": -0.52, "HSE06": -0.49, "PBEsol": -0.55}, {"member": "bare β-Ga₂O₃(010)", "note": "1s of C in HfCp(NMe2)3, bonded to 3 H and N; the mean of 1 at -0.25 and 5 at 0.61 in r²SCAN; counted from free HfCp(NMe2)3's C bonded to 3 H and N; its own record has a doubt; its sort is unchecked against measurements", "r²SCAN": 0.47, "HSE06": 0.49, "PBEsol": 0.44}, {"member": "bare monoclinic ZrO₂(-111)", "note": "1s of C in HfCp(NMe2)3, bonded to 3 H and N, and to Zr of the surface; counted from free HfCp(NMe2)3's C bonded to 3 H and N; its sort is unchecked against measurements", "r²SCAN": -0.03, "HSE06": 0.02, "PBEsol": -0.07}, {"member": "bare bixbyite In₂O₃(111)", "note": "1s of C in HfCp(NMe2)3, bonded to 3 H and N; the mean of 1 at -0.30 and 5 at 0.31 in r²SCAN; counted from free HfCp(NMe2)3's C bonded to 3 H and N; its sort is unchecked against measurements", "r²SCAN": 0.21, "HSE06": 0.22, "PBEsol": 0.17}, {"member": "bare hexagonal La₂O₃(0001)", "note": "1s of C in HfCp(NMe2)3, bonded to 3 H and N; counted from free HfCp(NMe2)3's C bonded to 3 H and N; its own record has a doubt; its sort is unchecked against measurements. Its energy was slow to settle, as La₂O₃'s is without a hole too.", "r²SCAN": -0.6, "HSE06": -0.55, "PBEsol": -0.68}, {"member": "bare monoclinic HfO₂(-111)", "note": "1s of C in HfCp(NMe2)3, bonded to 3 H and N, and to Hf of the surface; counted from free HfCp(NMe2)3's C bonded to 3 H and N; its sort is unchecked against measurements", "r²SCAN": 0.2, "HSE06": 0.24, "PBEsol": 0.14}], "agreement": {"margin": 0.1, "all methods": {"on_each_member's_sign": {"agree": 6, "disagree": 0, "too_close_to_tell": 1}, "on_each_pair's_order": {"agree": 19, "disagree": 0, "too_close_to_tell": 2}}, "HSE06 against r²SCAN": {"on_each_member's_sign": {"agree": 6, "disagree": 0, "too_close_to_tell": 1}, "on_each_pair's_order": {"agree": 19, "disagree": 0, "too_close_to_tell": 2}, "mean_difference": 0.0271, "mean_absolute_difference_as_percent_of_the_mean_size": 7.6, "mean_absolute_difference_in_changes_between_members_as_percent_of_their_mean_size": 4.7}, "PBEsol against r²SCAN": {"on_each_member's_sign": {"agree": 6, "disagree": 0, "too_close_to_tell": 1}, "on_each_pair's_order": {"agree": 19, "disagree": 0, "too_close_to_tell": 2}, "mean_difference": -0.0471, "mean_absolute_difference_as_percent_of_the_mean_size": 11.9, "mean_absolute_difference_in_changes_between_members_as_percent_of_their_mean_size": 3.7}}}, {"quantity": "shift from free HfCp(NMe2)3's C bonded to H, 2 C and Hf, in eV", "methods_and_checks": ["Plane-wave PAW DFT in VASP 6.6.1, as the difference of total energies with and without a core hole, corrected on a surface for the hole's periodic images. Each functional takes the same structure, which r²SCAN+rVV10 in our DFT code relaxed, mostly from a learned potential's proposal. Each element's binding energies are tied to one measured line, so the functionals' agreement on their size shows little, and it's their changes between members that test them. The runs have a frozen core, and on our test molecules r²SCAN's 2p shifts of Al, Si, P and S were on average 6 to 7% larger than all-electron PySCF's, by up to 0.6 eV, and some metals' were off by as large a share or more. A small shift whose initial- and final-state parts nearly cancel can be off by a larger one. A member with unlike atoms of an element gives the sort that its note names. Unless the quantity names an element, that atom can be of another element from one member to the next, as the one that binds comes first. Outside metals each face has its own zero, its vacuum level, so a change of binding energy between faces includes that of their potentials, and spectra wouldn't show it as it stands. Members can differ in their site and coverage, and their own records have the known errors."], "members": [{"member": "bare MgO(100)", "note": "1s of C in HfCp(NMe2)3, bonded to H, 2 C and Hf; counted from free HfCp(NMe2)3's C bonded to H, 2 C and Hf; its sort is unchecked against measurements", "r²SCAN": -1.02, "HSE06": -1.06, "PBEsol": -1.02}, {"member": "bare Cu₂O(111)", "note": "1s of C in HfCp(NMe2)3, bonded to H, 2 C and Hf; counted from free HfCp(NMe2)3's C bonded to H, 2 C and Hf; its own record has a doubt; its sort is unchecked against measurements. Its energy was slow to settle, probably as electrons drifted into a level that the hole pulls down, so every functional's value may include some or all of that transfer.", "HSE06": 0.31, "PBEsol": 0.26}, {"member": "bare β-Ga₂O₃(010)", "note": "1s of C in HfCp(NMe2)3, bonded to H, 2 C and Hf; counted from free HfCp(NMe2)3's C bonded to H, 2 C and Hf; its own record has a doubt; its sort is unchecked against measurements", "r²SCAN": -0.59, "HSE06": -0.65, "PBEsol": -0.52}, {"member": "bare monoclinic ZrO₂(-111)", "note": "1s of C in HfCp(NMe2)3, bonded to H, 2 C and Hf; counted from free HfCp(NMe2)3's C bonded to H, 2 C and Hf; its sort is unchecked against measurements", "r²SCAN": -0.42, "HSE06": -0.44, "PBEsol": -0.39}, {"member": "bare bixbyite In₂O₃(111)", "note": "1s of C in HfCp(NMe2)3, bonded to H, 2 C and Hf; counted from free HfCp(NMe2)3's C bonded to H, 2 C and Hf; its sort is unchecked against measurements", "r²SCAN": 0.05, "HSE06": 0.01, "PBEsol": 0.07}, {"member": "bare hexagonal La₂O₃(0001)", "note": "1s of C in HfCp(NMe2)3, bonded to H, 2 C and Hf; counted from free HfCp(NMe2)3's C bonded to H, 2 C and Hf; its own record has a doubt; its sort is unchecked against measurements. Its energy was slow to settle, as La₂O₃'s is without a hole too.", "r²SCAN": -0.97, "HSE06": -0.96, "PBEsol": -1.0}, {"member": "bare monoclinic HfO₂(-111)", "note": "1s of C in HfCp(NMe2)3, bonded to H, 2 C and Hf; counted from free HfCp(NMe2)3's C bonded to H, 2 C and Hf; its sort is unchecked against measurements", "r²SCAN": -0.19, "HSE06": -0.2, "PBEsol": -0.17}]}, {"quantity": "shift from the substrate's own line, of a surface atom that the species has changed, in eV", "methods_and_checks": ["Plane-wave PAW DFT in VASP 6.6.1, as the difference of total energies with and without a core hole, corrected on a surface for the hole's periodic images. Each functional takes the same structure, which r²SCAN+rVV10 in our DFT code relaxed, mostly from a learned potential's proposal. Each element's binding energies are tied to one measured line, so the functionals' agreement on their size shows little, and it's their changes between members that test them. The runs have a frozen core, and on our test molecules r²SCAN's 2p shifts of Al, Si, P and S were on average 6 to 7% larger than all-electron PySCF's, by up to 0.6 eV, and some metals' were off by as large a share or more. A small shift whose initial- and final-state parts nearly cancel can be off by a larger one. A member with unlike atoms of an element gives the sort that its note names. Unless the quantity names an element, that atom can be of another element from one member to the next, as the one that binds comes first. Outside metals each face has its own zero, its vacuum level, so a change of binding energy between faces includes that of their potentials, and spectra wouldn't show it as it stands. Members can differ in their site and coverage, and their own records have the known errors."], "members": [{"member": "bare MgO(100)", "note": "2p3/2 of surface Mg bonded to 5 O, and to N of the species; its sort is unchecked against measurements", "r²SCAN": 0.42, "HSE06": 0.47, "PBEsol": 0.39}, {"member": "bare Cu₂O(111)", "note": "2p3/2 of surface Cu bonded to O, and to N of the species; its own record has a doubt; its sort is unchecked against measurements", "r²SCAN": 0.22, "HSE06": 0.21, "PBEsol": 0.18}, {"member": "bare β-Ga₂O₃(010)", "note": "2p3/2 of surface Ga bonded to 3 O, and to N of the species; its own record has a doubt; its sort is unchecked against measurements", "r²SCAN": -0.12, "HSE06": -0.14, "PBEsol": -0.12}, {"member": "bare monoclinic ZrO₂(-111)", "note": "3d5/2 of surface Zr bonded to 6 O, and to N of the species; its sort is unchecked against measurements", "r²SCAN": -0.3, "HSE06": -0.31, "PBEsol": -0.29}, {"member": "bare bixbyite In₂O₃(111)", "note": "3d5/2 of surface In bonded to 5 O, and to N of the species; its sort is unchecked against measurements", "r²SCAN": 0.11, "HSE06": 0.1, "PBEsol": 0.08}, {"member": "bare hexagonal La₂O₃(0001)", "note": "1s of surface O bonded to 3 La, and to Hf of the species; its own record has a doubt; its sort is unchecked against measurements. Its energy was slow to settle, as La₂O₃'s is without a hole too.", "r²SCAN": 0.72, "HSE06": 0.77, "PBEsol": 0.62}, {"member": "bare monoclinic HfO₂(-111)", "note": "4f7/2 of surface Hf bonded to 6 O, and to N of the species; its sort is unchecked against measurements", "r²SCAN": -0.23, "HSE06": -0.24, "PBEsol": -0.23}], "agreement": {"margin": 0.1, "all methods": {"on_each_member's_sign": {"agree": 6, "disagree": 0, "too_close_to_tell": 1}, "on_each_pair's_order": {"agree": 18, "disagree": 0, "too_close_to_tell": 3}}, "HSE06 against r²SCAN": {"on_each_member's_sign": {"agree": 6, "disagree": 0, "too_close_to_tell": 1}, "on_each_pair's_order": {"agree": 19, "disagree": 0, "too_close_to_tell": 2}, "mean_difference": 0.00571, "mean_absolute_difference_as_percent_of_the_mean_size": 7.5, "mean_absolute_difference_in_changes_between_members_as_percent_of_their_mean_size": 7.0}, "PBEsol against r²SCAN": {"on_each_member's_sign": {"agree": 6, "disagree": 0, "too_close_to_tell": 1}, "on_each_pair's_order": {"agree": 19, "disagree": 0, "too_close_to_tell": 2}, "mean_difference": -0.0271, "mean_absolute_difference_as_percent_of_the_mean_size": 9.9, "mean_absolute_difference_in_changes_between_members_as_percent_of_their_mean_size": 9.4}}}]}